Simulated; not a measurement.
{"formula": "YCu8Ag3", "space_group": "R3m", "property": "electric field gradients and quadrupole couplings", "method": {"name": "r²SCAN", "program": "dft", "known_error": "In our tests on 74 crystals, 83 quadrupole couplings of various elements lay typically 10% from the measured ones, and within 25% four times in five, though small ones can be far off."}, "notes": ["The gradients are for atoms at rest. Vzz is the tensor's principal value of largest size. A coupling is the size of eQVzz/h, for the isotope's tabulated quadrupole moment Q (Stone, IAEA, INDC(NDS)-0833, 2021). A site's number counts its element's sites in the structure's order."], "caution": "Some of these results are doubtful; see the notes after them.", "values": {"sites": {"Y": {"Vzz_1e21_V_per_m2": -0.93, "asymmetry": 0.0}, "Cu1": {"Vzz_1e21_V_per_m2": -3.42, "asymmetry": 0.0, "Vzz_axis": "along c", "isotope": "63Cu", "quadrupole_coupling_size_MHz": 18.2, "highest_NQR_line_MHz": 9.11}, "Cu2": {"Vzz_1e21_V_per_m2": -6.04, "asymmetry": 0.0, "Vzz_axis": "along c", "isotope": "63Cu", "quadrupole_coupling_size_MHz": 32.1, "highest_NQR_line_MHz": 16.1}, "Cu3": {"Vzz_1e21_V_per_m2": -4.59, "asymmetry": 0.81, "Vzz_axis": "at 35° to its shortest bond (to Cu)", "isotope": "63Cu", "quadrupole_coupling_size_MHz": 24.4, "highest_NQR_line_MHz": 13.5}, "Cu4": {"Vzz_1e21_V_per_m2": -5.43, "asymmetry": 0.38, "Vzz_axis": "at 34° to its shortest bond (to Cu)", "isotope": "63Cu", "quadrupole_coupling_size_MHz": 28.9, "highest_NQR_line_MHz": 14.8}, "Ag1": {"Vzz_1e21_V_per_m2": 0.45, "asymmetry": 0.0}, "Ag2": {"Vzz_1e21_V_per_m2": 0.46, "asymmetry": 0.0}, "Ag3": {"Vzz_1e21_V_per_m2": 3.09, "asymmetry": 0.0}}}, "structure": {"cell": {"a": 4.94, "c": 24.263}, "sites": [["Y", "3a", 0, 0, 0], ["Cu", "3a", 0, 0, 0.1872], ["Cu", "3a", 0, 0, 0.6882], ["Cu", "9b", 0.1656, 0.8344, 0.7726], ["Cu", "9b", 0.1675, 0.8325, 0.2682], ["Ag", "3a", 0, 0, 0.3816], ["Ag", "3a", 0, 0, 0.5005], ["Ag", "3a", 0, 0, 0.873]], "relaxed_in": "r²SCAN", "starting_structure": "a calculated one from the Alexandria database"}, "ground_state": {"method": "r²SCAN", "program": "dft", "energy_above_hull_meV_per_atom": 50, "magnetic_order": "none"}, "notes_on_the_results": {"notes": ["By Löwdin's projections, Cu2's d orbitals hold 9.76 electrons, and dxy + dx²−y² − (dxz + dyz)/2 − dz² is +0.01, with z along the axis of Vzz; Cu3's d orbitals hold 9.80 electrons, and dxy + dx²−y² − (dxz + dyz)/2 − dz² is +0.02, with z along the axis of Vzz; Cu4's d orbitals hold 9.77 electrons, and dxy + dx²−y² − (dxz + dyz)/2 − dz² is +0.01, with z along the axis of Vzz. These counts move charge from anions to cations, so they compare only between sites with like neighbours, and to about 0.03 electron. A positive imbalance makes Vzz more positive, but uneven p orbitals, which aren't counted, often outweigh it.", "At Y, Ag1, Ag2 and Ag3, a coarser mesh of k-points may change the gradient by up to a quarter, or by 0.04 × 10²¹ V/m² where it is small.", "Where the asymmetry is near 1, Vzz's sign and axis say little."]}, "run_times": {"this_property": ["r²SCAN single point with electric field gradients (12 atoms, 1,323 k-points): 47 s on 16 vCPUs (Intel Xeon).", "r²SCAN single point with electric field gradients (12 atoms, 500 k-points): 59 s on 4 vCPUs (Intel Xeon).", "r²SCAN single point (12 atoms, 500 k-points): 64 s on 4 vCPUs (Intel Xeon).", "Together these used 21 vCPU-minutes."]}}